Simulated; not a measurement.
{"formula": "Ag4CdGe2S7", "space_group": "Cc", "property": "electronic permittivity and Born charges", "method": {"name": "HSE06 perturbation theory, with the ions held, on the structure from r²SCAN", "program": "dft", "known_error": "In our tests of HSE06 on 19 crystals without moments, the electronic permittivity was typically 2% from the measured one, and at worst 35% too low."}, "notes": ["Those differ slightly, which adds to the error of any difference between the runs, and can by itself fail a check.", "The indices and the reflectance, at normal incidence, hold well below the gap and above the vibrations, and the polarisability is by Clausius and Mossotti's relation. A single permittivity is a mean over directions, and the single index and the reflectance follow from the mean electronic permittivity. The principal indices are listed lowest first, and the birefringence is their spread.", "Tensors have x along a and y in the plane of a and b, and a Born tensor is that of the atom at its site's listed position, with a row for each direction of the field. An element's sites are numbered in the structure's order.", "The structure's stability wasn't tested in HSE06.", "The remaining notes are on the crystal's structure and ground state.", "r²SCAN puts Cu's and Ag's filled d levels too high, so such a compound's gap is typically 0.6 to 1.1 eV too narrow, and can close."], "caution": "Some of these results are doubtful; see the notes after them.", "structure": {"cell": {"a": 17.568, "b": 6.834, "c": 10.588, "beta": 93.36}, "sites": [["Ag", "4a", 0, 0.1178, 0], ["Ag", "4a", 0.0683, 0.2998, 0.3547], ["Ag", "4a", 0.2182, 0.3148, 0.0744], ["Ag", "4a", 0.2752, 0.1703, 0.4543], ["Cd", "4a", 0.4275, 0.1697, 0.1657], ["Ge", "4a", 0.138, 0.1799, 0.711], ["Ge", "4a", 0.349, 0.3279, 0.7849], ["S", "4a", 0.046, 0.3245, 0.8143], ["S", "4a", 0.1098, 0.1252, 0.1656], ["S", "4a", 0.1636, 0.3421, 0.5412], ["S", "4a", 0.2445, 0.1722, 0.8571], ["S", "4a", 0.3185, 0.3591, 0.2557], ["S", "4a", 0.3895, 0.1852, 0.6127], ["S", "4a", 0.4398, 0.2917, 0.9379]], "relaxed_in": "r²SCAN", "starting_structure": "a calculated one from the Materials Project"}, "values": {"electronic_permittivity": 5.96, "refractive_index": 2.44, "principal_refractive_indices": [2.409, 2.423, 2.49], "birefringence": 0.081, "reflectance_below_the_gap": 0.175, "electronic_polarisability_Å3_per_formula_unit": 47.2, "electronic_permittivity_tensor": [[6.04, 0, 0.17], [0, 5.8, 0], [0.17, 0, 6.03]], "born_charges_e": [{"site": "Ag1", "mean": 1.11, "tensor": [[1.21, 0, -0.05], [0, 0.91, 0.06], [-0.06, 0.01, 1.21]]}, {"site": "Ag2", "mean": 1.1, "tensor": [[1.08, -0.03, 0.13], [0.01, 1.13, 0.02], [0.03, -0.05, 1.09]]}, {"site": "Ag3", "mean": 1.08, "tensor": [[1.0, 0.13, 0], [0.12, 1.17, 0.05], [0.01, 0.02, 1.08]]}, {"site": "Ag4", "mean": 1.07, "tensor": [[1.01, 0.08, -0.03], [0.08, 1.02, 0.05], [-0.01, -0.01, 1.19]]}, {"site": "Cd", "mean": 2.34, "tensor": [[2.33, 0.05, 0.39], [-0.11, 2.4, 0.18], [-0.01, -0.17, 2.28]]}, {"site": "Ge1", "mean": 2.95, "tensor": [[3.27, -0.1, 0.15], [0.19, 2.66, 0.24], [0.06, -0.04, 2.91]]}, {"site": "Ge2", "mean": 2.94, "tensor": [[3.12, 0.1, 0.02], [-0.11, 2.89, 0.15], [0.37, -0.03, 2.83]]}, {"site": "S1", "mean": -1.89, "tensor": [[-2.53, 0.45, 0.13], [0.41, -1.51, -0.14], [0.29, -0.26, -1.63]]}, {"site": "S2", "mean": -1.65, "tensor": [[-1.44, 0.21, -0.13], [0.21, -2.19, 0.29], [-0.11, 0.2, -1.33]]}, {"site": "S3", "mean": -1.63, "tensor": [[-1.4, -0.17, 0.21], [-0.19, -1.48, 0.46], [0.25, 0.44, -2.01]]}, {"site": "S4", "mean": -1.89, "tensor": [[-2.86, -0.49, -0.41], [-0.57, -1.2, 0.13], [-0.51, 0.13, -1.61]]}, {"site": "S5", "mean": -1.81, "tensor": [[-1.49, 0.01, 0.02], [0.02, -2.56, -0.28], [0.14, -0.37, -1.38]]}, {"site": "S6", "mean": -1.85, "tensor": [[-1.51, 0.38, 0.28], [0.29, -1.97, -0.28], [0.32, -0.51, -2.07]]}, {"site": "S7", "mean": -1.87, "tensor": [[-1.78, 0.06, -0.72], [0.05, -1.26, 0.21], [-0.75, 0.32, -2.56]]}]}, "ground_state": {"method": "r²SCAN", "program": "dft", "energy_above_hull_meV_per_atom": 4, "magnetic_order": "none"}, "notes_on_the_results": {"notes": ["The field's k-mesh was a little too coarse. So HSE06's response is corrected by two thirds of the change that r²SCAN shows from that mesh to a converged one, since HSE06's electronic permittivity changed by about that share in our tests. Uncorrected, the mean electronic permittivity is 5.81.", "Where the gap without exact exchange is narrow or closed, as it is here, HSE06's electronic permittivity can be far off."]}, "run_times": {"this_property": ["HSE06 single point (28 atoms, 15 k-points): 72 s on 16 vCPUs (AMD EPYC).", "HSE06 DFPT permittivity and Born charges with their ground state (28 atoms, 15 k-points): 42 min on 32 vCPUs (AMD EPYC).", "r²SCAN DFPT permittivity and Born charges with their ground state (28 atoms, 15 k-points): 4.2 min on 16 vCPUs (AMD EPYC).", "r²SCAN DFPT permittivity and Born charges with their ground state (28 atoms, 45 k-points, 144-point k-mesh for the density and further k-points of its own for the field's response): 9.7 min on 16 vCPUs (AMD EPYC).", "Together these used 27 vCPU-hours."]}}